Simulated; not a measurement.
{"fragment": "CH3NCH2", "formula": "C2H5N", "face": "CoSi₂(110)", "about": "Part of a network of reactions for the thermal atomic layer deposition of CoSi2 on itself. The slab was cut from the crystal at rev-vdW-DF2's lattice (a = 5.349 Å), and is 7.6 Å thick, with its lowest 60% of atoms held and Co and Si outermost. In rev-vdW-DF2 its surface energy is 16% above that of the lowest face that was tried, (111), at chemical potentials midway between those of the film's equilibria with its two neighbouring solids. In rev-vdW-DF2's tests of this slab with Cl, CO and an adatom, a finer k-mesh than the energies' moved an energy of adsorption by up to 0.03 eV (1.8%), a wider cell (where the site was the same) by 0.02 eV (1.3%), and more held layers by 0.03 eV (1.8%), where the percentages are of those energies' mean size.", "method": "Plane-wave PAW DFT. rev-vdW-DF2 made the structures and vibrations, from starts that learned potentials proposed, and r²SCAN+rVV10, optB88-vdW and RPBE are single points on those structures. optB88-vdW is close kin to rev-vdW-DF2, so their agreement shows little, and RPBE has no dispersion, so it binds large fragments too weakly. A star marks what is adsorbed. Each fragment is alone in its cell on a clean face, where a film that grows is crowded and rough. Energies are electronic, with no zero-point energy unless they say so. The slab is Co30Si60, with its lowest 54 atoms held, in a cell of 1.21 nm² by 25 Å, with a dipole correction. Its k-mesh is 2×2 shifted for structures and 3×3 shifted for energies, which are extrapolated from a Gaussian smearing of 0.2 eV. Each energy had a search for lower electronic states. rev-vdW-DF2's also tested for a magnet, and the other methods have spin only where it found one. Free molecules and solids were relaxed in rev-vdW-DF2 too, in cells and meshes of their own, and each method has one cutoff for them and the slab. Atoms count as bonded within 1.22 times the sum of their covalent radii plus 0.1 Å, and hollows of different stacking aren't told apart. Wavenumbers are with the slab held still, so by the reduced mass the stretch of a bond to one of its atoms is too low, by up to about half where that atom is much the lighter.", "search": "The learned potential PET-MAD relaxed 112 starts, which were made by docking it at random sites. It then tried 64 changes to the lowest. Another learned potential relaxed 144 more starts. DFT relaxed 5 of the proposed structures.", "known_errors": ["Against 9 binding energies of H, O and small molecules on Ru, Rh and Ir, derived from measurements, the mean absolute error was 0.33 eV (29% of the mean size) in rev-vdW-DF2, 0.49 (43%) in r²SCAN+rVV10, 0.33 (29%) in optB88-vdW and 0.29 (25%) in RPBE. In rev-vdW-DF2, all of them were too strong. RPBE's error is mostly that of NH₃ and two alkanes, which it binds too weakly or not at all. In rev-vdW-DF2, 7 differences between them of over 0.2 eV (0.61 on average) were 25% off, and 100% had the right sign. So rev-vdW-DF2 missed our pass mark (0.2 eV and 25%, with differences under 50% off and 85% right in sign). Trends between faces are barely tested. No measured case had a halogen, a precursor or a large ligand, or was on Mo or a compound.", "A random 75 early fragments were searched again, about three times as hard and from another seed. In rev-vdW-DF2 that found a state over 0.1 eV lower (3% of a mean formation energy) in 6 of them, by at most 0.8 eV. The larger ones among them had had about 50 to 65 starts on PET-MAD, where later ones have 112."], "adsorption_energy_eV": {"reaction": "CH3NCH2(g) → CH3NCH2*", "rev-vdW-DF2": -1.89, "r²SCAN+rVV10": -2.09, "optB88-vdW": -1.98, "RPBE": -1.13, "range": "0.96 eV, 54% of their mean size (0.20 eV without RPBE)", "signs": "agree"}, "formation_energy_eV": {"reaction": "2 CH4(g) + NH3(g) → CH3NCH2* + 3 H2(g)", "rev-vdW-DF2": 1.21, "r²SCAN+rVV10": 1.4, "optB88-vdW": 1.07, "RPBE": 2.19, "range": "1.12 eV, 76% of their mean size (0.33 eV without RPBE)", "signs": "agree"}, "desorption": {"about": "Whole, by detailed balance with an ideal gas, assuming that every collision sticks with no barrier, on 15 sites a nm². It may react sooner. The adsorbate's atoms vibrate harmonically on a rigid slab, with imaginary modes and those under 50 cm⁻¹ raised to that, which understates the entropy of what is loosely bound.", "°C": [200, 300, 400], "rev-vdW-DF2_zero_point_change_on_adsorbing_eV": 0.06, "free_energy_of_adsorption_at_10_Pa_eV": {"rev-vdW-DF2": [-0.55, -0.28, -0.02], "r²SCAN+rVV10": [-0.75, -0.49, -0.22], "optB88-vdW": [-0.64, -0.37, -0.11], "RPBE": [0.21, 0.48, 0.75]}, "log10_rate_constant_per_s": {"rev-vdW-DF2": [-1.8, 1.5, 3.9], "r²SCAN+rVV10": [-3.9, -0.2, 2.4], "optB88-vdW": [-2.7, 0.8, 3.2], "RPBE": [6.4, 8.3, 9.6], "range": [10.3, 8.5, 7.2], "range_without_RPBE": [2.1, 1.7, 1.5]}}, "in_rev-vdW-DF2": {"bonded": "C to 1 Si; N to 1 Si", "bonds_to_the_slab_Å": {"C1–Si(s)": [1.93], "N4–Si(s)": [1.74]}, "own_bonds_Å": {"C1–H2": 1.11, "C1–H3": 1.11, "C1–N4": 1.45, "N4–C5": 1.46, "C5–H6": 1.1, "C5–H7": 1.1, "C5–H8": 1.1}, "bader_charge_e": -1.27, "bader_charges_e": {"C1": -0.29, "H2": 0.02, "H3": 0.02, "N4": -1.4, "C5": 0.34, "H6": 0.01, "H7": 0.02, "H8": 0.01}, "work_function_eV": {"clean": 5.09, "with_it": 4.63}, "largest_move_of_a_slab_atom_Å": 0.34, "wavenumbers_cm-1": "66 116 160 204 245 311 467 619 679 964 1083 1105 1133 1141 1228 1389 1404 1418 1451 2836 2875 2900 2946 3010", "poses_and_their_eV_above_it_on_the_structures_mesh": [["C to 1 Si; N to 1 Si", 0.0], ["C to 1 Si; N to 1 Co and 1 Si", 0.27], ["C to 1 Co and 1 Si; N to 2 Si", 0.3], ["C to 1 Co and 1 Si; N to 1 Co and 1 Si", 0.32]], "structure_Å": "C1 0.00 0.00 1.72; H2 0.58 -0.75 2.29; H3 0.08 0.96 2.27; N4 -1.39 -0.40 1.59; C5 -2.12 -0.49 2.84; H6 -2.15 0.48 3.36; H7 -3.16 -0.81 2.65; H8 -1.64 -1.23 3.51; Si(s) 0.78 0.25 -0.02; Si(s) -2.06 -0.52 -0.01"}, "run_times": ["a search for a fragment's poses with the learned potential PET-MAD (98 atoms): 843 s on 16 vCPUs (AMD EPYC).", "relaxations with a learned potential, and not DFT (98 atoms): 23 s on one shared H100.", "rev-vdW-DF2 relaxation of a slab, 6 runs (90 to 98 atoms): 25 to 458 s each on 16 vCPUs (AMD EPYC, Intel Xeon).", "rev-vdW-DF2 single point on a slab, with a search for lower electronic states, 3 runs (90 to 98 atoms): 59 to 850 s each on 16 vCPUs (AMD EPYC, Intel Xeon).", "r²SCAN+rVV10 single point on a slab, with a search for lower electronic states, 2 runs (90 to 98 atoms): 132 to 190 s each on 16 vCPUs (AMD EPYC, Intel Xeon).", "optB88-vdW single point on a slab, with a search for lower electronic states, 2 runs (90 to 98 atoms): 131 to 154 s each on 16 vCPUs (Intel Xeon).", "RPBE single point on a slab, with a search for lower electronic states, 2 runs (90 to 98 atoms): 38 to 60 s each on 16 vCPUs (AMD EPYC).", "rev-vdW-DF2 force constants of an adsorbate by finite differences in the DFT code, 2 runs (98 atoms): 286 to 331 s each on 16 vCPUs (AMD EPYC)."]}